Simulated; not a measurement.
{"formula": "CeRhIn5", "space_group": "P4/mmm", "property": "the elastic constants, and the bulk, shear and Young's moduli", "method": {"name": "small strains, starting from the crystal as relaxed in revPBE", "program": "our DFT code", "run_in": "revPBE", "as_run": ["Our DFT code strained the relaxed crystal, in revPBE."], "in_general": "The cell is strained slightly along each independent direction, its atoms are relaxed, and the elastic constants are read from the stresses, in the ground state's own method and magnetic order. The moduli are Hill's means for a dense polycrystal at 0 K. They say how a perfect crystal gives at first, and nothing of when it yields or breaks. Our DFT code, VASP or ABINIT gives the forces and stresses, and our own scripts fit the constants to them. Outside our DFT code they also relax the atoms, and they correct VASP's stress for its cutoff."}, "notes": ["Our DFT code strained the relaxed crystal, in revPBE."], "caution": "Some of these results are doubtful; see the notes after them.", "structure": {"cell": {"a": 4.751, "c": 7.634}, "sites": [["Ce", "1a", 0, 0, 0], ["Rh", "1b", 0, 0, 0.5], ["In", "1c", 0.5, 0.5, 0], ["In", "4i", 0, 0.5, 0.3038]], "relaxed_in": "revPBE", "starting_structure": "a calculated one from the Materials Project"}, "values": {"bulk_modulus_in_GPa": null, "shear_modulus_in_GPa": null, "Young's_modulus_in_GPa": null}, "notes_on_the_results": {"notes": ["Stiffness: no reliable result. A strained cell lies 5.5 meV per atom lower than it would if its stress were linear in the strain, so the stresses give no reliable elastic constants. That can happen where a strain lets an open shell's orbitals or spins settle into another state, or where the crystal is near an instability.", "A linear fit to the stresses all the same gives, in GPa, C₁₁ = 114, C₁₂ = 32.1, C₁₃ = 45.1, C₃₃ = 115, C₄₄ = 37.1, C₆₆ = 34.9 (atoms relaxed under strains of about 2%, x along a and y in the plane of a and b). Hill's mean of those gives a bulk modulus of 65.3 GPa and a shear modulus of 36.5 GPa. These numbers may be far off, and don't count as results."]}, "run_times": {"this_calculation": ["Our DFT code, revPBE relaxation in a fixed cell for the elastic constants, 10 runs (7 atoms, 1,764 k-points, spin-polarised): from 67 s (3 steps) to 6.4 min (4 steps) on 16 vCPUs (AMD EPYC), summing to 30 min."]}}